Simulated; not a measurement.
{"formula": "AgB2O4", "space_group": "I-42d", "property": "band gap and magnetic moments under pressure", "method": {"name": "r²SCAN, from cells of slightly less and more volume with the shape and atoms relaxed, at 0 K", "program": "dft", "known_error": "In our tests of r²SCAN on nine mostly stiff crystals without moments, the gap's dE/d ln V was on average 1.0 eV from the measured one and its dE/dP 7 meV per GPa, though a soft crystal's error per GPa can be many times that, and those tests say nothing of a magnet's slopes."}, "notes": ["The remaining notes are on the crystal's structure and ground state.", "r²SCAN can choose the wrong magnetic order, or give one to a crystal that really has none."], "caution": "Some of these results are doubtful; see the notes after them.", "values": {"gap_slope_with_pressure_meV_per_GPa": 0.3, "gap_slope_with_log_volume_eV": -0.05, "least_direct_gap_slope_with_log_volume_eV": -0.05, "log_moment_slope_with_log_volume": 0.01, "hydrostatic_bulk_modulus_GPa": 170}, "structure": {"cell": {"a": 11.909, "c": 5.828}, "sites": [["Ag", "4a", 0, 0, 0], ["Ag", "8d", 0.4194, 0.25, 0.125], ["B", "8d", 0.9997, 0.25, 0.125], ["B", "16e", 0.1492, 0.6851, 0.4451], ["O", "8d", 0.2448, 0.25, 0.125], ["O", "8d", 0.5944, 0.25, 0.125], ["O", "16e", 0.0694, 0.6685, 0.2531], ["O", "16e", 0.0724, 0.1821, 0.2794]], "relaxed_in": "r²SCAN", "starting_structure": "a guess, made by putting other elements into another crystal's structure, and relaxing or resizing it with learned potentials"}, "ground_state": {"method": "r²SCAN", "program": "dft", "energy_above_hull_meV_per_atom": 0, "band_gap_eV": 0.63, "magnetic_order": "ferrimagnetic", "kind_of_order_is_decided_in_this_method": false}, "notes_on_the_results": {"notes": ["With 2% less and more volume (steps of 0.02 in ln V), and the shape and atoms relaxed, in the same magnetic order, the pressure changes by +3.54 and −3.24 GPa, which is a bulk modulus of 170 GPa. Each 1% of volume changes a by 0.29% and c by 0.41%.", "The r²SCAN gap changes by +1 meV when squeezed and by −1 meV when stretched, so dE/d ln V is −0.05 eV and dE/dP is 0.3 meV per GPa.", "The least direct gap changes by +1 meV when squeezed and by −1 meV when stretched, so its dE/d ln V is −0.05 eV and its dE/dP is 0.3 meV per GPa.", "The integral of the spin density's size, which is 0.15 μB per atom, changes by −0.03% when squeezed and by 0.00% when stretched, so d ln m/d ln V is 0.01. The net moment doesn't change.", "A slope of under 1 eV in the volume is within the method's error, so even its sign is unsure.", "The remaining notes are on the crystal's structure and ground state.", "The magnetic order is undecided, since the lowest states are too close to rank with confidence.", "Without a U, the gap in r²SCAN of a compound with moments on an open d shell can be several times too narrow."]}, "run_times": {"this_property": ["r²SCAN relaxation in a fixed cell, 5 runs (42 atoms, 160 k-points, spin-polarised): from 77 s (2 steps) to 2.1 min (4 steps) on 16 vCPUs (AMD EPYC), summing to 8.9 min.", "r²SCAN single point with band energies, 3 runs (42 atoms, 160 k-points, bands at 38 k-points, spin-polarised): 63 to 64 s each on 16 vCPUs (AMD EPYC), summing to 3.2 min.", "Together these used 3.2 vCPU-hours."]}}